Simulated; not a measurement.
{"formula": "LaCuSnSe2S", "space_group": "Cmcm", "property": "relaxed structure and formation energy", "method": {"name": "r²SCAN", "program": "dft", "known_error": "On compounds other than oxides and halides in our tests, it missed measured formation enthalpies by 0.06 eV per atom and volumes by 1.6% on average. Its competing phases and elements may have used any of our builds. Put on one zero, their energies agreed within 0.13 meV per atom in nine of ten, but about one magnetic run in fifty ended in another state."}, "notes": ["A learned potential took the relaxation's first steps, and DFT finished it. No distortion of lower symmetry was looked for, except any that an order of spins or orbitals brings, so the crystal may be unstable against one.", "The values with spin–orbit coupling rest on a further run, with no atom moved. All the others leave it out.", "The hull is built from a list of measured and predicted phases of these elements, in the same method. Most of those were relaxed by a learned potential and then loosely by DFT, which in a few left the potential's cell as it was.", "In our tests the cohesive energies of 22 transition metals missed by 0.4 eV per atom on average, and a compound carries its elements' errors in proportion.", "Our list of phases has no other structure of this formula, so none was compared.", "r²SCAN puts Cu's and Ag's filled d levels too high, so such a compound's gap is typically 0.6 to 1.1 eV too narrow, and can close."], "structure": {"cell": {"a": 4.076, "b": 13.313, "c": 10.915}, "sites": [["La", "4a", 0, 0, 0], ["Cu", "4c", 0, 0.4748, 0.25], ["Sn", "4c", 0, 0.7529, 0.25], ["Se", "8f", 0, 0.3504, 0.0823], ["S", "4c", 0, 0.0709, 0.25]], "relaxed_in": "r²SCAN", "before_relaxation": {"source": "a calculated one from the Open Quantum Materials Database", "space_group": "Cmcm", "cell": {"a": 4.076, "b": 13.35, "c": 10.855}, "sites": [["La", "4a", 0, 0, 0], ["Cu", "4c", 0, 0.4718, 0.25], ["Sn", "4c", 0, 0.7507, 0.25], ["Se", "8f", 0, 0.3493, 0.0786], ["S", "4c", 0, 0.0705, 0.25]]}}, "values": {"formation_energy_eV_per_atom": -1.126, "energy_above_hull_meV_per_atom": 120, "cohesive_energy_eV_per_atom": 4.31, "band_gap_eV": 1.35, "gap_is_direct": false, "least_direct_gap_eV": 1.54, "density_g_per_cm3": 5.73, "volume_Å3_per_atom": 24.68, "magnetic_order": "none", "formation_energy_with_spin_orbit_eV_per_atom": -1.122, "band_gap_with_spin_orbit_eV": 1.34, "least_direct_gap_with_spin_orbit_eV": 1.52, "dimensions_of_bonding": 3, "is_polar": false, "nearest_neighbours_Å": {"Cu–S": 2.41, "Cu–Se": 2.47, "La–S": 2.89, "Sn–Se": 3.03}, "neighbours": {"La": "2 S at 2.89 Å, 4 Se at 2.99 Å and 4 Cu at 3.42 Å [LaS₂Se₄ octahedron, angles 86 to 94°]", "Cu": "2 S at 2.41 Å, 2 Se at 2.47 Å and 4 La at 3.42 Å [CuS₂Se₂ tetrahedron, angles 96 to 116°]", "Sn": "4 Se at 3.03 Å and 2 S at 3.17 Å", "Se": "1 Cu at 2.47 Å, 2 La at 2.99 Å and 2 Sn at 3.03 Å", "S": "2 Cu at 2.41 Å (116° apart), 2 La at 2.89 Å and 2 Sn at 3.17 Å"}, "shortest_distances_of_other_pairs_Å": {"Cu–Sn": 3.59}, "lowest_mixture_of_other_formulas": [{"formula": "LaCuSeS", "space_group": "P2_1/c", "share_of_atoms": 0.667, "formation_energy_eV_per_atom": -1.643, "structure_is_by_analogy": true}, {"formula": "SnSe", "space_group": "Pnma", "share_of_atoms": 0.333, "formation_energy_eV_per_atom": -0.455, "structure_is_from": "the Materials Project"}], "energy_above_that_mixture_meV_per_atom": 120}, "notes_on_the_results": {"notes": ["Through its 4 Se and 2 S, La shares edges with 2 La, 4 Cu and 2 Sn, and corners with 2 La (La–S–La 142°) and 8 Sn. Through its 2 Se and 2 S, Cu shares edges with 4 La and 3 Sn, and corners with 2 Cu (Cu–S–Cu 116°) and 2 Sn. Through its 4 Se and 2 S, Sn shares faces with 2 Sn, edges with 2 La and 3 Cu, and corners with 8 La and 2 Cu.", "The formation energy is relative to double hcp La, fcc Cu, grey Sn, trigonal Se and orthorhombic S₈.", "No moments survive from a start with parallel spins.", "The band gap is indirect, from Γ to the zone-boundary point k = (0, 1, 0). The least direct gap lies at a point near k = (0, 0.5, 0). Here k is in the reciprocal axes of the conventional cell."]}, "run_times": {"relaxation_and_ground_state": ["The learned potential PET-MAD, first guess at the structure, which DFT may not use (12 atoms): 16 s on 4 vCPUs (AMD EPYC).", "r²SCAN single point, 2 runs (12 atoms): 11 s (24 k-points) and 19 s (48 k-points, spin-polarised) on 4 vCPUs (AMD EPYC).", "r²SCAN relaxation (12 atoms, 48 k-points, 7 steps): 31 s on 4 vCPUs (AMD EPYC).", "r²SCAN relaxation (12 atoms, 144 k-points, 2 steps): 10 s on 16 vCPUs (AMD EPYC).", "r²SCAN single point with band energies, 2 runs (12 atoms, 48 k-points): 17 s (bands at 16 k-points) and 27 s (bands at 52 k-points) on 4 vCPUs (AMD EPYC).", "r²SCAN+SOC single point with band energies (12 atoms, 24 k-points, bands at 11 k-points): 20 s on 16 vCPUs (AMD EPYC).", "Together these used 16 vCPU-minutes."]}}